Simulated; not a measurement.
{"formula": "PdTeSe3", "space_group": "P-1", "property": "Bader charges", "method": {"name": "r²SCAN+rVV10, with Bader's analysis of the density", "program": "our DFT code", "known_error": "In our tests on over 100 crystals, our DFT code's and VASP's mean charges of an element differed by 0.01 e in the median, and by about 0.3 e at most, in perchlorates, where our DFT code's match a calculation with all the electrons."}, "notes": ["Sites are numbered by element in the order of the structure's list, and are given only where an element's atoms differ by 0.05 e or more.", "A Bader charge is not an oxidation state: in a salt it's usually smaller, and in an alloy it also counts how the atoms share the space.", "Our own script averages the atoms' charges, and gives any maximum of the density on a bond between two like atoms of a non-metal or metalloid to those atoms.", "The values leave out spin–orbit coupling.", "The remaining notes are on the crystal's structure and ground state.", "Without spin–orbit coupling, a narrow gap in r²SCAN+rVV10 of a compound of Sb, Te, Hg or Tl can be too wide as well as too narrow."], "values": {"mean_charges_e": {"Pd": 0.25, "Te": 0.38, "Se": -0.21}, "charges_of_unlike_sites_e": {"Pd1": 0.31, "Pd2": 0.19}, "mean_basin_volumes_Å3": {"Pd": 17.4, "Te": 36.0, "Se": 26.9}}, "structure": {"cell": {"a": 5.864, "b": 6.692, "c": 6.877, "alpha": 90.09, "beta": 85.24, "gamma": 86.63}, "sites": [["Pd", "1a", 0, 0, 0], ["Pd", "1b", 0, 0, 0.5], ["Te", "2i", 0.2071, 0.4749, 0.2357], ["Se", "2i", 0.1191, 0.2409, 0.7334], ["Se", "2i", 0.1341, 0.7525, 0.7347], ["Se", "2i", 0.3771, 0.0056, 0.146]], "relaxed_in": "r²SCAN+rVV10", "starting_structure": "a calculated one from the Alexandria database"}, "ground_state": {"method": "r²SCAN+rVV10", "program": "our DFT code", "energy_above_hull_meV_per_atom": 69, "magnetic_order": "none"}, "run_times": {"this_property": ["Our DFT code, r²SCAN+rVV10 single point with Bader charges (10 atoms, 160 k-points): 21 s on 16 vCPUs (AMD EPYC)."]}}